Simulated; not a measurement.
{"formula": "Ba3La3Ti4NbO18", "space_group": "R3m", "property": "band gap under pressure", "method": {"name": "r²SCAN, from cells of slightly less and more volume with the shape and atoms relaxed, at 0 K", "program": "dft", "known_error": "In our tests of r²SCAN on nine mostly stiff crystals without moments, the gap's dE/d ln V was on average 1.0 eV from the measured one and its dE/dP 7 meV per GPa, though a soft crystal's error per GPa can be many times that."}, "notes": ["The remaining notes are on the crystal's structure and ground state.", "The gap in r²SCAN is typically 20 to 30% too narrow, by our tests."], "caution": "Some of these results are doubtful; see the notes after them.", "structure": {"cell": {"a": 5.624, "c": 40.892}, "sites": [["Ba", "3a", 0, 0, 0], ["Ba", "3a", 0, 0, 0.1732], ["Ba", "3a", 0, 0, 0.4464], ["La", "3a", 0, 0, 0.2721], ["La", "3a", 0, 0, 0.5481], ["La", "3a", 0, 0, 0.7234], ["Ti", "3a", 0, 0, 0.0847], ["Ti", "3a", 0, 0, 0.3605], ["Ti", "3a", 0, 0, 0.6372], ["Ti", "3a", 0, 0, 0.9134], ["Nb", "3a", 0, 0, 0.8118], ["O", "9b", 0.1628, 0.8372, 0.6125], ["O", "9b", 0.164, 0.836, 0.7765], ["O", "9b", 0.1657, 0.8343, 0.501], ["O", "9b", 0.1665, 0.8335, 0.0563], ["O", "9b", 0.168, 0.832, 0.3356], ["O", "9b", 0.1695, 0.8305, 0.8939]], "relaxed_in": "r²SCAN", "starting_structure": "a calculated one from the Alexandria database"}, "values": {"gap_slope_with_pressure_meV_per_GPa": 4.2, "gap_slope_with_log_volume_eV": -0.63, "least_direct_gap_slope_with_log_volume_eV": -0.59, "hydrostatic_bulk_modulus_GPa": 152}, "ground_state": {"method": "r²SCAN", "program": "dft", "energy_above_hull_meV_per_atom": 43, "band_gap_eV": 2.94, "magnetic_order": "none"}, "notes_on_the_results": {"notes": ["With 2% less and more volume (steps of 0.02 in ln V), and the shape and atoms relaxed, the pressure changes by +3.24 and −2.85 GPa, which is a bulk modulus of 152 GPa. Each 1% of volume changes a by 0.29% and c by 0.41%.", "The r²SCAN gap changes by +11 meV when squeezed and by −14 meV when stretched, so dE/d ln V is −0.63 eV and dE/dP is 4.2 meV per GPa.", "The least direct gap changes by +10 meV when squeezed and by −13 meV when stretched, so its dE/d ln V is −0.59 eV and its dE/dP is 3.9 meV per GPa.", "Its elastic constants didn't settle whether the structure is mechanically stable, and these results are for it with its symmetry kept.", "A slope of under 1 eV in the volume is within the method's error, so even its sign is unsure."]}, "run_times": {"this_property": ["r²SCAN relaxation in a fixed cell, 5 runs (29 atoms, 121 k-points): from 29 s (5 steps) to 47 s (10 steps) on 16 vCPUs (AMD EPYC), summing to 3.4 min.", "r²SCAN single point with band energies, 3 runs (29 atoms, 32 k-points): from 9 s (bands at 21 k-points) to 12 s (bands at 17 k-points) on 16 vCPUs (AMD EPYC), summing to 31 s.", "Together these used 63 vCPU-minutes."]}}